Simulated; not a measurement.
{"material": "amorphous SiO₂/largely crystalline HfO₂ with an oxide layer of 50% C and 50% Dy", "family": "dipole layers between amorphous silica and largely crystalline hafnia", "design": {"dopant": "Dy", "codopant": "C", "share": 50}, "added_cations_1e14_per_cm2": {"C": 3.63, "Dy": 3.63}, "method": "Learned potentials made this structure. NEP89 quenched the two films, and PET-MAD relaxed them, and then, with every mass set to 25 u, melted the middle of the stack at 5000 K, held it at 3200 K for 4.5 ps, cooled it to 1400 K in 9 ps and then to 100 K, and relaxed it. r²SCAN in our DFT code at 500 eV (PAW, Γ point, dipole correction) then relaxed it for up to 12 steps, towards 0.12 eV/Å. Atoms tagged 0 stayed where the potentials put them, and those tagged 2 moved as one body. The undoped stacks' and crystalline oxides' values were calculated beforehand in our DFT code, with the same PAW files. A threshold shift is the vacuum step of a blank, which is the same stack with a layer of HfO₂, less this stack's. The learned potential is poor for open 4f shells, so it melted Y in place of Dy, and only the DFT relaxation tells the two apart. There Dy is trivalent, with its 4f electrons held in the core, so their levels are left out of the gap. In trials with C alone, no chain of bonds joined the silica to the hafnia in 12 of 16 cells. The shift of such a cell is that of two separate faces with the oxide between them, and not of a bonded gate stack. About half of the carbon was free CO₂.", "check_against_measurements": "This method missed its check: for six elements, differences between mean shifts were 0.32 V off, where 0.25 was allowed and predicting no change gives 0.44. That supports a large change's direction, and not its size. The other quantities are unchecked. No measured shift was compared for C. Measured with Dy alone, in other stacks: about −0.25 V from a 1 nm cap, of which an unknown share reached the interface (Van Elshocht et al., Journal of Vacuum Science and Technology B 27, 209, 2009).", "limits": "There is no silicon channel, gate metal or fixed charge, and the layer was put at the interface by hand. The potentials have no explicit long-range electrostatics. PET-MAD's energies favour large dipoles more than r²SCAN's do, so it probably exaggerates differences between layers. The slab's free faces can set its gap. The melt's height is fixed by an assumed volume for each oxide, which the added thickness mostly repeats.", "note": "This is one small glass. Its step scatters from glass to glass by 0.6 to 1.2 V, depending on the layer, so only the mean of many is a prediction. A state's shares are as our DFT code divides it among the atoms, and another division would give other shares.", "caution": "Some of these results are doubtful; see the notes after them.", "zero_of_the_shifts": "The blank only adds HfO₂ to HfO₂, which should shift nothing, yet its vacuum step lies 0.26 ± 0.05 V from that of the stack with no layer, for an unknown cause. So the zero of these shifts is unsure by about that much, and those from the blank were mostly more negative than the measured ones.", "threshold_shift_of_all_cells_V": {"mean": -0.302, "standard_error": 0.087, "cells": 124, "mean_from_the_stack_with_no_layer": -0.033}, "r2SCAN": {"vacuum_step_hafnia_less_silica_eV": -4.643, "slab_gap_eV": 0.272, "highest_filled_state_shares": {"Si": 0.07, "O": 0.93, "Hf": 0.0, "C": 0.0, "Dy": 0.0}, "lowest_empty_state_shares": {"Si": 0.0, "O": 0.4, "Hf": 0.6, "C": 0.0, "Dy": 0.0}, "threshold_shift_V": 2.338, "largest_force_left_eV_per_angstrom": 0.581, "dopants": {"C": {"effective_coordination_number": 2.69, "oxygen_bond_angstrom": 1.251, "share_of_its_oxygens_on_Si": 0.09, "share_of_its_oxygens_on_Hf": 0.36}, "Dy": {"effective_coordination_number": 5.11, "oxygen_bond_angstrom": 2.268, "share_of_its_oxygens_on_Si": 0.4, "share_of_its_oxygens_on_Hf": 0.4}}, "Si_O_Si_bridges": 44, "oxygens_on_one_Si": 8, "O_O_bonds": 0}, "structure_from_the_learned_potentials": {"cell_angstrom": [10.5, 10.5, 30.0], "elements": "Si O Si Si Si O O Si O O Si O O O O O Si O Si O O O O Si O Si Si O O O O Si O O O Si Si Si O O O Si Si Si Si O Si O O O O O O Si O O Si O O O O O O O O O Si O O Si O O Hf Hf O O O O Hf O Hf O O O O O O O Hf O O O O Hf Hf O O O Hf Hf O O Hf Hf O O O Hf O O O O O O O Hf Hf O Hf O O O O O O O O Hf O Hf O Hf Hf O O Hf O Hf O Hf O Hf Hf O O O O O O C Dy C C O O O O O O Dy Dy O O Dy O C", "tags": "0001010000011000011101010110001101000011101101101010110000110100111010112122212111221112112122221221222122112211222122111122111212112112212211111111111111111111111111", "positions_angstrom": [[4.517, 4.554, 6.304], [3.075, 4.313, 6.997], [4.161, 9.939, 6.321], [8.014, 8.095, 12.55], [8.043, 7.101, 6.387], [4.099, 0.896, 10.378], [4.951, 3.144, 5.648], [3.866, 0.668, 8.802], [1.1, 3.578, 8.664], [8.564, 9.489, 8.753], [5.426, 1.963, 6.665], [0.052, 10.044, 10.665], [10.071, 1.455, 12.4], [9.339, 2.092, 8.392], [1.422, 2.11, 6.557], [8.844, 5.83, 5.79], [1.598, 0.598, 7.137], [7.483, 8.859, 13.92], [3.278, 1.681, 11.574], [8.227, 9.1, 11.31], [9.036, 8.365, 6.449], [0.831, 5.292, 10.505], [6.899, 2.22, 7.23], [6.868, 9.579, 15.243], [2.257, 0.732, 8.616], [5.688, 6.25, 11.424], [9.36, 9.042, 10.123], [7.51, 6.721, 7.884], [4.508, 1.939, 8.018], [8.569, 0.456, 6.495], [1.181, 6.661, 8.129], [0.952, 6.734, 9.674], [5.689, 4.797, 7.411], [2.669, 5.323, 12.294], [2.621, 10.382, 6.102], [6.006, 6.187, 8.183], [9.541, 4.578, 6.506], [8.461, 1.982, 7.011], [4.412, 7.178, 11.938], [5.785, 6.196, 9.797], [10.069, 7.596, 10.022], [9.264, 9.726, 7.285], [1.584, 4.34, 11.597], [2.814, 6.902, 11.911], [1.624, 3.633, 7.111], [2.107, 0.632, 12.068], [0.548, 0.253, 12.022], [5.227, 0.574, 5.85], [6.996, 6.952, 12.118], [0.638, 4.596, 6.247], [0.414, 3.89, 12.657], [5.017, 7.252, 7.462], [0.384, 9.731, 13.362], [0.374, 8.061, 13.503], [9.304, 4.631, 8.139], [4.519, 5.859, 5.313], [5.155, 7.275, 5.836], [0.322, 10.137, 7.33], [7.745, 9.082, 16.564], [4.385, 2.003, 12.682], [6.736, 7.377, 5.452], [5.325, 8.967, 15.436], [4.384, 8.617, 5.415], [4.37, 9.854, 7.961], [2.224, 7.406, 10.503], [9.559, 3.315, 10.558], [9.619, 3.005, 12.151], [8.979, 3.137, 5.989], [1.843, 7.611, 13.037], [10.008, 3.449, 9.024], [2.425, 3.02, 11.12], [8.215, 3.204, 12.868], [3.739, 2.883, 23.167], [1.942, 6.418, 20.518], [8.982, 1.472, 22.681], [3.741, 1.51, 24.641], [1.992, 4.001, 22.864], [0.238, 0.12, 20.792], [0.24, 2.886, 23.162], [8.9, 2.639, 19.056], [5.614, 1.226, 20.489], [6.271, 0.282, 18.623], [5.488, 1.472, 22.681], [3.737, 6.77, 24.612], [2.123, 2.526, 19.097], [0.21, 7.83, 20.978], [7.212, 2.638, 20.982], [1.994, 9.257, 22.853], [5.466, 6.562, 20.518], [1.971, 10.302, 19.005], [7.24, 4.331, 24.685], [4.998, 4.265, 15.107], [3.736, 4.328, 24.687], [0.243, 8.141, 23.133], [5.488, 5.479, 24.251], [8.988, 3.998, 22.87], [3.949, 0.047, 20.469], [3.746, 9.567, 24.671], [8.993, 0.216, 24.259], [0.273, 9.187, 19.292], [5.488, 3.998, 22.875], [0.242, 4.331, 24.68], [7.242, 8.137, 23.137], [3.762, 3.902, 19.502], [0.239, 6.77, 24.605], [5.485, 6.726, 22.659], [3.781, 2.563, 21.046], [8.965, 6.579, 20.597], [5.497, 9.255, 22.856], [1.992, 6.73, 22.655], [1.645, 1.743, 16.186], [7.288, 0.038, 20.914], [7.237, 1.513, 24.642], [0.244, 9.568, 24.671], [0.242, 1.512, 24.632], [9.016, 1.256, 20.593], [3.744, 8.138, 23.134], [7.237, 6.771, 24.613], [7.103, 3.879, 19.299], [3.7, 7.832, 20.927], [0.009, 5.318, 20.333], [0.185, 9.089, 17.304], [8.984, 6.727, 22.656], [7.246, 9.568, 24.676], [7.328, 5.369, 20.631], [2.07, 4.99, 18.99], [8.972, 10.439, 18.938], [1.991, 5.479, 24.244], [8.942, 7.821, 18.962], [7.237, 2.884, 23.168], [0.277, 2.628, 20.932], [7.282, 9.201, 19.359], [8.989, 5.478, 24.246], [5.401, 5.156, 18.988], [7.245, 7.87, 21.002], [5.495, 0.216, 24.26], [1.996, 1.474, 22.679], [0.43, 3.677, 19.151], [8.992, 9.256, 22.854], [1.995, 0.216, 24.257], [0.273, 3.259, 17.11], [2.074, 1.153, 20.559], [3.603, 8.997, 19.165], [5.524, 8.077, 19.11], [3.6, 5.834, 16.08], [6.9, 0.679, 15.327], [1.951, 7.779, 19.058], [9.988, 1.324, 16.278], [7.435, 3.645, 17.034], [0.498, 2.133, 16.523], [6.101, 3.153, 13.144], [4.126, 9.304, 15.871], [8.141, 4.744, 16.99], [3.729, 5.34, 20.894], [9.502, 7.467, 12.892], [0.268, 7.925, 15.104], [8.562, 5.167, 18.174], [5.442, 2.68, 19.042], [8.363, 5.431, 15.978], [9.282, 7.54, 16.668], [7.907, 1.175, 17.207], [3.854, 9.154, 17.113], [3.26, 9.699, 15.065], [1.102, 10.071, 15.639], [5.609, 4.779, 12.026], [4.286, 5.058, 15.579]]}, "structure_after_r2SCAN": {"cell_angstrom": [10.5, 10.5, 30.0], "elements": "Si O Si Si Si O O Si O O Si O O O O O Si O Si O O O O Si O Si Si O O O O Si O O O Si Si Si O O O Si Si Si Si O Si O O O O O O Si O O Si O O O O O O O O O Si O O Si O O Hf Hf O O O O Hf O Hf O O O O O O O Hf O O O O Hf Hf O O O Hf Hf O O Hf Hf O O O Hf O O O O O O O Hf Hf O Hf O O O O O O O O Hf O Hf O Hf Hf O O Hf O Hf O Hf O Hf Hf O O O O O O C Dy C C O O O O O O Dy Dy O O Dy O C", "tags": "0001010000011000011101010110001101000011101101101010110000110100111010112122212111221112112122221221222122112211222122111122111212112112212211111111111111111111111111", "positions_angstrom": [[4.517, 4.554, 6.304], [3.075, 4.313, 6.997], [4.161, 9.939, 6.321], [8.191, 8.219, 12.517], [8.043, 7.101, 6.387], [4.129, 0.92, 10.373], [4.951, 3.144, 5.648], [3.866, 0.668, 8.802], [1.1, 3.578, 8.664], [8.564, 9.489, 8.753], [5.426, 1.963, 6.665], [0.011, 10.5, 10.344], [10.23, 1.595, 12.53], [9.339, 2.092, 8.392], [1.422, 2.11, 6.557], [8.844, 5.83, 5.79], [1.598, 0.598, 7.137], [7.841, 9.084, 13.956], [3.336, 1.788, 11.508], [8.46, 9.278, 11.354], [9.036, 8.365, 6.449], [0.854, 5.425, 10.477], [6.899, 2.22, 7.23], [6.952, 10.126, 14.879], [2.257, 0.732, 8.616], [5.798, 6.386, 11.413], [9.486, 9.222, 10.063], [7.51, 6.721, 7.884], [4.508, 1.939, 8.018], [8.569, 0.456, 6.495], [0.907, 6.76, 8.023], [1.002, 6.831, 9.533], [5.689, 4.797, 7.411], [2.834, 5.398, 12.127], [2.621, 10.382, 6.102], [6.006, 6.187, 8.183], [9.541, 4.578, 6.506], [8.461, 1.982, 7.011], [4.514, 7.311, 11.851], [5.852, 6.198, 9.808], [10.35, 7.884, 10.221], [9.264, 9.726, 7.285], [1.674, 4.461, 11.487], [2.948, 6.961, 11.66], [1.624, 3.633, 7.111], [2.136, 0.759, 12.033], [0.577, 0.449, 11.755], [5.227, 0.574, 5.85], [7.05, 7.206, 12.105], [0.638, 4.596, 6.247], [0.566, 4.031, 12.638], [5.017, 7.252, 7.462], [0.36, 9.765, 12.906], [0.534, 8.149, 13.267], [9.304, 4.631, 8.139], [4.519, 5.859, 5.313], [5.155, 7.275, 5.836], [0.322, 10.137, 7.33], [7.577, 9.768, 16.362], [4.418, 2.082, 12.643], [6.736, 7.377, 5.452], [5.384, 9.676, 14.612], [4.384, 8.617, 5.415], [4.37, 9.854, 7.961], [2.439, 7.357, 10.209], [9.641, 3.31, 10.592], [9.758, 3.15, 12.197], [8.979, 3.137, 5.989], [1.939, 7.698, 12.715], [10.008, 3.449, 9.024], [2.476, 3.101, 11.029], [8.371, 3.34, 12.94], [3.968, 3.782, 22.424], [2.146, 7.364, 19.748], [9.211, 2.371, 21.939], [3.97, 2.41, 23.899], [2.22, 4.9, 22.122], [0.433, 1.037, 20.006], [0.469, 3.785, 22.42], [9.13, 3.609, 18.327], [5.841, 2.141, 19.739], [6.472, 1.262, 17.932], [5.716, 2.371, 21.938], [3.966, 7.669, 23.87], [2.371, 3.433, 18.349], [0.453, 8.744, 20.242], [7.436, 3.563, 20.245], [2.223, 10.156, 22.11], [5.691, 7.476, 19.782], [2.172, 11.226, 18.237], [7.468, 5.23, 23.943], [4.907, 4.082, 14.822], [3.965, 5.227, 23.945], [0.471, 9.04, 22.391], [5.716, 6.378, 23.508], [9.216, 4.897, 22.128], [4.147, 0.982, 19.742], [3.974, 10.466, 23.929], [9.221, 1.115, 23.516], [0.455, 10.124, 18.447], [5.716, 4.898, 22.133], [0.47, 5.23, 23.937], [7.471, 9.036, 22.395], [3.985, 4.835, 18.779], [0.467, 7.67, 23.862], [5.714, 7.625, 21.916], [3.992, 3.491, 20.32], [9.199, 7.518, 19.865], [5.725, 10.154, 22.114], [2.22, 7.629, 21.912], [1.811, 2.529, 15.37], [7.507, 0.959, 20.18], [7.465, 2.412, 23.9], [0.472, 10.467, 23.929], [0.47, 2.411, 23.89], [9.212, 2.171, 19.836], [3.972, 9.037, 22.392], [7.465, 7.67, 23.871], [7.323, 4.809, 18.545], [3.87, 8.749, 20.2], [0.192, 6.243, 19.504], [0.132, 10.101, 16.506], [9.212, 7.626, 21.913], [7.475, 10.467, 23.934], [7.568, 6.296, 19.867], [2.295, 5.912, 18.269], [9.142, 11.407, 18.186], [2.22, 6.378, 23.501], [9.184, 8.729, 18.252], [7.465, 3.784, 22.426], [0.528, 3.545, 20.187], [7.47, 10.101, 18.55], [9.218, 6.378, 23.503], [5.618, 6.098, 18.264], [7.475, 8.79, 20.262], [5.723, 1.116, 23.518], [2.224, 2.373, 21.937], [0.675, 4.574, 18.382], [9.22, 10.155, 22.111], [2.224, 1.116, 23.515], [0.561, 4.108, 16.371], [2.276, 2.067, 19.804], [3.794, 9.941, 18.45], [5.696, 9.001, 18.445], [3.503, 5.902, 15.152], [7.087, 1.214, 14.734], [2.156, 8.708, 18.264], [10.139, 2.244, 15.536], [7.557, 4.454, 16.306], [0.704, 2.975, 15.748], [6.23, 3.156, 12.964], [4.262, 10.023, 15.219], [8.176, 5.599, 16.136], [3.946, 6.272, 20.165], [9.586, 7.462, 12.943], [0.603, 8.29, 14.871], [8.619, 6.144, 17.272], [5.661, 3.63, 18.331], [8.304, 6.222, 15.088], [9.264, 8.273, 15.966], [8.116, 2.118, 16.453], [4.307, 10.216, 16.49], [3.224, 10.127, 14.549], [1.124, 10.865, 14.774], [5.783, 4.95, 12.118], [4.19, 5.003, 14.935]]}, "notes_on_the_results": {"known_limit": "Where our DFT code holds a lanthanide's 4f shell in the core, it uses pslibrary's PAW files with an added f projector. That projector was set by agreement with VASP, so a repeat in VASP isn't wholly independent. "}, "run_times": ["melt and quench of 2 cells with the learned potential PET-MAD, 64 runs (166 atoms): 3,417 to 6,874 s each on 4 vCPUs (AMD EPYC, Intel Xeon).", "r²SCAN relaxation in our DFT code, 124 runs (166 atoms): 164 to 922 s each on 16 vCPUs (AMD EPYC, Intel Xeon).", "HSE06 single point in our DFT code, 4 runs (166 atoms): 474 to 797 s each on 16 vCPUs (AMD EPYC, Intel Xeon)."]}